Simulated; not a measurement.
{"formula": "Na3OCl", "space_group": "Pm-3m", "property": "point defect", "of": {"defect": "Ni on Na's site"}, "method": {"name": "r²SCAN supercell at one k-point, searched from several starting structures in PBEsol, corrected for its size, and set against HSE06's band edges", "program": "VASP 6.6.1, with our DFT code for the band edges and the permittivity, and pydefect 0.10.1 for the correction", "known_error": "Twenty-nine levels of Ti to Cu, nearly all in tetrahedral semiconductors, were 0.2 eV from measured ones on average, but both in gaps of over 3.5 eV were 0.8 too high; formation energies were 0.5 eV off for Schottky and Frenkel pairs, nearly all in halides, and a like calculation of neutral oxygen vacancies was 0.8 eV off."}, "notes": ["Only the nearest neighbours are listed, so longer bonds may be left out.", "The remaining notes are on the crystal's structure and ground state.", "The gap in r²SCAN is typically 20 to 30% too narrow, by our tests."], "caution": "Some of these results are doubtful; see the notes after them.", "values": {"stable_charges": null, "transition_levels": null, "formation_energy_with_fermi_level_at_valence_band_top_eV": null, "formation_energy_with_fermi_level_in_mid_gap_eV": null}, "structure": {"cell": {"a": 4.466}, "sites": [["Na", "3c", 0, 0.5, 0.5], ["O", "1b", 0.5, 0.5, 0.5], ["Cl", "1a", 0, 0, 0]], "relaxed_in": "r²SCAN", "starting_structure": "a measured one from the Crystallography Open Database"}, "ground_state": {"method": "r²SCAN", "program": "our DFT code", "energy_above_hull_meV_per_atom": 7, "magnetic_order": "none"}, "notes_on_the_results": {"notes": ["Charges from +3 to −1 were calculated, in a supercell of 50 atoms whose images lie 10.0 Å apart. There, at one mean-value k-point, away from Γ, VASP relaxed 26 defect structures with PBEsol, and then, with r²SCAN, the best at each charge that the defect held. A relaxation stops, often at its first step in the second functional, once it is predicted to gain under 4 meV more in the first or 8 meV in the second, and that gain is counted. One that runs out of steps may have up to 50 meV left. The size correction (after Kumagai and Oba) uses a static permittivity of 14.5.", "The band edges are HSE06's, by our DFT code, 3.6 eV apart. Aligned by the mean electrostatic potential, HSE06's valence-band top lies 0.78 eV below r²SCAN's, and its conduction-band bottom 0.09 eV above r²SCAN's, whose gap is 2.71 eV with the supercell's settings. Unless it is said below, a deep level stays put while those edges move, so its depth changes by that edge's shift.", "The defect's levels aren't settled, since at a charge of +1 the whole cell rearranged. Started from the same rearrangement, the perfect supercell gains nothing that matters in PBEsol, so the rearrangement is the defect's own, and reaches too far for this cell.", "The study goes on without counting those runs of the defect, so none of the numbers below is settled. As the Fermi level rises through the gap, the defect's charge goes from +1 to 0. (+1/0) lies 0.58 eV above the valence-band top and 3.00 eV below the conduction-band bottom.", "At a charge of +1, it has 2 O at 1.73 Å, where Na had 2 O at 2.23 Å. At a charge of 0, with one unpaired electron and 86% of the atoms' spin on one Ni, it has 2 O at 1.82 Å, where Na had 2 O at 2.23 Å.", "Formation energy, not settled: 0.86 eV with the Fermi level in mid-gap (0.28 eV at the valence-band top and 0.86 eV at the conduction-band bottom), under the conditions of growth that favour the defect most, with chemical potentials, counted from the elements at 0 K, of 0.00 eV for Ni and −0.61 eV for Na, in equilibrium with elemental Ni, solid Na₂O from the Materials Project and solid Na₂NiO₂ from the Materials Project. These energies put the crystal 7 meV per atom above its competing phases of other formulas, which is within the functional's error, so it is taken as level with them, which narrows the chemical potentials' range or fixes them.", "At a charge of +1 the defect can capture an electron from the conduction-band bottom, which frees 3.00 eV. Its luminescence isn't settled, since its levels aren't, so these numbers are only for information. The atoms then move, by 3.0 amu^½ Å in mass-weighted distance, and give 1.02 eV to phonons, so the emission peaks at 1.98 eV. Of that relaxation, 0.60 eV is the correction for the cell's size, mostly for the ions' polarisation beyond it. The motion and its forces are only those within the cell. By the forces that set off that motion, the phonons' mean energy is 57 meV, and so the Huang–Rhys factor is 18. That makes the band 0.57 eV wide at half its height in the cold, and 0.64 eV at 300 K. The two states' parabolas cross 0.96 eV up, which is the classical barrier to capture without light. Any error in HSE06's gap passes into these energies.", "At a charge of +3, +2 and +1 at least one starting structure didn't settle, or rearranged the whole cell, and is left out. Where Ni has a partly filled d or f shell, its levels are less sure, since r²SCAN misplaces such a shell.", "These further numbers aren't settled. Another state at a charge of +1 isn't counted, since the whole cell rearranged. If it is counted, then by r²SCAN's own states, at +3, +2, +1, 0 and −1, (+1/0) lies 1.71 eV below the conduction-band bottom. The formation energy in mid-gap is then 0.78 eV, under the conditions of growth that favour the defect most.", "Another form of this crystal is 3 meV per atom lower, so this one may be unstable to a distortion that this supercell can't hold."]}, "run_times": {"this_property": ["Our DFT code, r²SCAN single point, 2 runs (5 atoms): 3 s (500 k-points) and 4 s (5×5×5 k-mesh) on 4 vCPUs (Intel Xeon).", "Our DFT code, HSE06 single point with band energies (5 atoms, 5×5×5 k-mesh, bands at 2 k-points): 6 s on 16 vCPUs (AMD EPYC).", "Our DFT code, r²SCAN single point with band energies (5 atoms, 256 k-points, bands at 4 k-points): 5 s on 4 vCPUs (Intel Xeon).", "Our DFT code, r²SCAN DFPT Γ-point phonons, permittivity and Born charges with their ground state (5 atoms, 256 k-points, further k-points of its own for the field's response): 31 s on 4 vCPUs (AMD EPYC).", "pydefect, finite-size charge corrections, 27 runs: 2 to 4 s each on 4 vCPUs, summing to 66 s.", "Its runs, timed or not, include those on the perfect crystal, and any on an element, but not those behind its hull of competing phases."]}}